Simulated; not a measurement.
{"formula": "Ba5Ta2O9(O2)", "space_group": "C2/c", "property": "relaxed structure and formation energy", "method": {"name": "r²SCAN", "program": "dft", "known_error": "On oxides and halides in our tests, it missed measured formation enthalpies by 0.07 eV per atom and volumes by 1% on average. Its competing phases and elements may have used any of our builds. Put on one zero, their energies agreed within 0.13 meV per atom in nine of ten, but about one magnetic run in fifty ended in another state."}, "notes": ["A learned potential took the relaxation's first steps, and DFT finished it. No distortion of lower symmetry was looked for, except any that an order of spins or orbitals brings, so the crystal may be unstable against one.", "The values with spin–orbit coupling rest on a further run, with no atom moved. All the others leave it out.", "The hull is built from a list of measured and predicted phases of these elements, in the same method. Most of those were relaxed by a learned potential and then loosely by DFT, which in a few left the potential's cell as it was.", "In our tests the cohesive energies of 22 transition metals missed by 0.4 eV per atom on average, and a compound carries its elements' errors in proportion.", "A label such as Ba1 counts that element's sites, in the structure's order.", "The formation energy is relative to bcc Ba, bcc Ta and O₂ molecules.", "Our list of phases has no other structure of this formula, so none was compared.", "In a wide-gap oxide of Ti, V, Nb, Ta, Mo or W, the gap in r²SCAN is typically 0 to 15% below the measured edge of absorption, by our tests."], "structure": {"cell": {"a": 6.081, "b": 10.473, "c": 18.379, "beta": 91.6}, "sites": [["Ba", "4e", 0, 0.1628, 0.25], ["Ba", "8f", 0.0013, 0.4992, 0.3615], ["Ba", "8f", 0.0102, 0.1641, 0.4771], ["Ta", "8f", 0.0086, 0.1674, 0.6702], ["O", "4e", 0, 0.6859, 0.25], ["O", "8f", 0.0271, 0.0067, 0.6234], ["O", "8f", 0.1055, 0.4635, 0.5008], ["O", "8f", 0.2069, 0.2438, 0.8925], ["O", "8f", 0.2187, 0.0972, 0.757], ["O", "8f", 0.2403, 0.256, 0.3722]], "relaxed_in": "r²SCAN", "before_relaxation": {"source": "a guess, made by putting other elements into another crystal's structure, and relaxing or resizing it with learned potentials", "space_group": "C2/c", "cell": {"a": 6.078, "b": 10.485, "c": 18.333, "beta": 91.52}, "sites": [["Ba", "4e", 0, 0.1615, 0.25], ["Ba", "8f", 0.0009, 0.4988, 0.3616], ["Ba", "8f", 0.0091, 0.1639, 0.4778], ["Ta", "8f", 0.01, 0.1678, 0.6701], ["O", "4e", 0, 0.6855, 0.25], ["O", "8f", 0.0295, 0.0077, 0.6226], ["O", "8f", 0.1058, 0.4637, 0.5006], ["O", "8f", 0.2044, 0.2443, 0.8932], ["O", "8f", 0.2182, 0.0971, 0.7572], ["O", "8f", 0.2377, 0.256, 0.3722]]}}, "values": {"formation_energy_eV_per_atom": -3.048, "energy_above_hull_meV_per_atom": 0, "cohesive_energy_eV_per_atom": 6.23, "band_gap_eV": 3.54, "gap_is_direct": false, "least_direct_gap_eV": 3.58, "density_g_per_cm3": 6.95, "volume_Å3_per_atom": 16.25, "magnetic_order": "none", "formation_energy_with_spin_orbit_eV_per_atom": -3.047, "band_gap_with_spin_orbit_eV": 3.52, "least_direct_gap_with_spin_orbit_eV": 3.55, "dimensions_of_bonding": 3, "is_polar": false, "nearest_neighbours_Å": {"O–O": 1.49, "Ta–O": 1.9, "Ba–O": 2.57}, "neighbours": {"Ba1": "12 O at 2.82 to 3.36 Å [BaO₁₂ anticuboctahedron]", "Ba2": "11 O at 2.65 to 3.23 Å", "Ba3": "9 O at 2.57 to 3.27 Å", "Ta": "6 O at 1.90 to 2.15 Å [TaO₆ octahedron, uneven bonds, angles 76 to 98°]", "O1 and O5": "2 Ta at 2.09 to 2.15 Å (87 to 88° apart) and 4 Ba at 2.73 to 3.05 Å", "O2 and O6": "1 Ta at 1.90 to 1.91 Å and 5 Ba at 2.58 to 3.23 Å", "O3": "1 O at 1.49 Å and 5 Ba (3 at 2.65 to 2.71 and 2 at 3.22 to 3.27 Å)", "O4": "1 Ta at 1.90 Å and 5 Ba (1 at 2.57 and 4 at 2.89 to 3.36 Å)"}, "shortest_distances_of_other_pairs_Å": {"Ta–Ta": 2.94, "Ba–Ba": 3.51, "Ba–Ta": 3.52}, "lowest_mixture_of_other_formulas": [{"formula": "Ba4Ta2O9", "space_group": "P6_3/m", "share_of_atoms": 0.833, "formation_energy_eV_per_atom": -3.232, "structure_is_from": "the Materials Project"}, {"formula": "BaO2", "space_group": "I4/mmm", "share_of_atoms": 0.167, "formation_energy_eV_per_atom": -2.087, "structure_is_from": "the Materials Project"}], "energy_above_that_mixture_meV_per_atom": -6}, "notes_on_the_results": {"notes": ["Through its 12 O, Ba1 shares faces with 8 Ba and 6 Ta, and corners with 12 Ba. Through its 11 O, Ba2 shares faces with 10 Ba and 3 Ta, an edge with 1 Ba, and corners with 6 Ba and 3 Ta. Through its 9 O, Ba3 shares faces with 9 Ba and 1 Ta, an edge with 1 Ba, and corners with 5 Ba and 3 Ta. Through its 6 O, Ta shares faces with 7 Ba and 1 Ta, and corners with 6 Ba.", "The relaxed crystal is itself among the listed phases, one built by analogy with a form of Ba₅Nb₂O₁₁.", "No moments survive from a start with parallel spins.", "The band gap is indirect, from Γ to a point near k = (0.22, 0, −0.11). At their nearest, the two edges' k-points lie 0.23 Å⁻¹ apart. The least direct gap lies at a point near k = (0.14, 0, −0.07). Here k is in the reciprocal axes of the conventional cell."]}, "run_times": {"relaxation_and_ground_state": ["The learned potential PET-MAD, first guess at the structure, which DFT may not use (36 atoms): 11 s on 4 vCPUs (AMD EPYC).", "r²SCAN single point, 2 runs (36 atoms): 15 s (24 k-points, spin-polarised) and 17 s (64 k-points) on 16 vCPUs (AMD EPYC).", "r²SCAN single point (36 atoms, 12 k-points): 15 s on 4 vCPUs (AMD EPYC).", "r²SCAN relaxation (36 atoms, 24 k-points, 6 steps): 18 s on 16 vCPUs (AMD EPYC).", "r²SCAN single point with band energies, 4 runs (36 atoms, 24 k-points): from 10 s (bands at 11 k-points) to 26 s (bands at 50 k-points) on 16 vCPUs (AMD EPYC), summing to 62 s.", "r²SCAN+SOC single point with band energies (36 atoms, 12 k-points, bands at 13 k-points): 30 s on 16 vCPUs (AMD EPYC).", "Together these used 40 vCPU-minutes."]}}